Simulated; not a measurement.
{"molecule": "ZrCpBr3", "what": "How tribromo(cyclopentadienyl)zirconium ionises, takes up an electron and breaks into ions, in the gas", "formula": "C5H5Br3Zr", "ligands": {"Cp": "cyclopentadienyl"}, "about": "Each species is calculated as one molecule in vacuum, in its lowest form found. Molecules are chosen to fill series, and some have never been made.", "series": ["The ions of MCpBr3, in the gas", "The ions of ZrBr3X, in the gas", "The ions of ZrCpX3, in the gas", "The ions of ZrCpBrₙ, in the gas", "Ions by the loss of Cp from MCpBr3, in the gas", "Ions by the loss of X from ZrBr3X, in the gas", "Ions by the loss of Cp from ZrCpX3, in the gas", "Ions by the loss of Cp from ZrCpBrₙ, in the gas", "Ions by the loss of Br from MCpBr3, in the gas", "Ions by the loss of Br from ZrBr3X, in the gas", "Ions by the loss of X from ZrCpX3, in the gas", "Ions by the loss of Br from ZrCpBrₙ, in the gas"], "method": {"program": "PySCF 2.15.1, with density fitting. Our own code converges most of its orbitals, by direct minimisation, moves the atoms, and does some of its sums in a faster order.", "structures": "Relaxed in ωB97X-D3(BJ) and def2-TZVP (def2-SVP on C and H past 12 atoms), with core potentials beyond Kr, and with diffuse s and p functions for an anion. Differences of its forces gave the harmonic vibrations. Hirshfeld's charges and spins rest on spherical, spin-restricted Hartree–Fock atoms in their ground configurations, with fractional fillings.", "search": "A neutral's shapes, conformers and spins were searched with the learned potential OrbMol-v2, and then with DFT. Each ion was relaxed in its likely spins, first in def2-SVP, from the neutral's structure, from forms that the potential proposed and, with up to 8 atoms, from stretched and bent ones. It's the lowest form that any start reached, even if its bonds changed. Other isomers weren't searched for, and may lie lower.", "energies": "Differences of single points on those structures, with all electrons and scalar relativity (X2C), in x2c-TZVPPall with diffuse s, p and d functions (on H, x2c-TZVPall with a diffuse s). Each electronic state is the lowest found in ωB97X-D3(BJ), and the other methods start from it. Open shells are unrestricted, and so is a singlet where that was found to lower it. The main method is ωB97M-V, whose VV10 term is added after convergence, and B2GP-PLYP is a double hybrid. Each species has the spin that is lowest in ωB97M-V, unless all three other functionals put another lower. PBE0, and r²SCAN more so, tend to spread a hole or an extra electron too widely, which makes such ions too stable. An anion counts only if it holds its electron, in ωB97M-V and at its own structure, since the energy of one that doesn't depends on the basis.", "shared_terms": "Every method's value includes the same spin–orbit shift, from two-component X2C with Boettger's screening, in a split-valence basis, with 30% exact and 70% non-collinear Slater exchange, whose spin part is scaled where a transition metal's spin would otherwise change. In tests that scaling itself lowered a state by up to 0.14 eV (2% of an ionisation energy), and which states had it isn't recorded. The shift can also miss much of a degenerate level's lowering, which matters most in small radicals of heavy metals. Adiabatic values and thresholds are for 0 K, with the same unscaled zero-point energies. Vertical ones have none. An affinity is positive where the anion lies below the neutral.", "neutrals_whose_search_was_refined_in_PBE0-D3(BJ)_in_dft": ["ZrCpBr3", "ZrBr3", "Cp", "ZrCpBr2"]}, "checks_against_measurements": ["On 24 measured vertical ionisation energies of transition metals' compounds (d⁰ and d¹⁰ halides and oxides, metallocenes and two carbonyls), ωB97M-V is off by a mean of 0.22 eV (2.3%), which passes the limit of 5% that was set beforehand, as do its trends. It had no case like this one, so this counts as unchecked.", "On 23 measured adiabatic ionisation energies of transition metals' compounds (small oxides, carbonyls, Cp compounds and three monofluorides), ωB97M-V is off by a mean of 0.22 eV (2.9%), which passes the limit of 5% that was set beforehand, as do its trends. It had no case like this one, so this counts as unchecked.", "On 36 measured adiabatic electron affinities of transition metals' compounds (mostly oxides and carbonyls, with only two halides), ωB97M-V is off by a mean of 0.20 eV (9.8%), which passes the limit of 12% that was set beforehand, as do its trends. It had no case like this one, so this counts as unchecked.", "On 14 measured vertical detachment energies (two thirds of them of metal halides' closed-shell anions), ωB97M-V is off by a mean of 0.13 eV (2.7%), but that is too few to judge. It gave no value for 1 more. Its mean signed error is -2.0%, and its largest is 0.22 eV. Its differences between related molecules are 17% off, and 5 of the 5 that are clearly not zero have the right sign. The other methods' mean errors are PBE0-D3(BJ) 11.1% on 14, r²SCAN-D4 15.0% on 14, B2GP-PLYP-D3(BJ) 5.4% on 14, CCSD(T) 1.2% on 14.", "On 16 measured thresholds of dissociative ionisation (of halomethanes, three hydrides and three carbonyls), ωB97M-V is off by a mean of 0.25 eV (2.1%), which passes the limit of 3% that was set beforehand, as do its trends. It had no case like this one, so this counts as unchecked.", "Vertical affinities and the other thresholds have no check of their own."], "check_of_the_search": "120 of these molecules, of up to 25 atoms, were drawn at random and calculated again from other starts, with twice the search. Of 63 main-group ones, 59 kept their ionisation energies and adiabatic affinity within 0.05 eV (about 0.5% of an ionisation energy), and in 1 a value changed by over 0.2 eV or only one search found the ion. Of 57 with a transition metal, 54 kept their ionisation energies and adiabatic affinity within 0.05 eV (about 0.5% of an ionisation energy), and in none a value changed by over 0.2 eV or only one search found the ion.", "check_in_a_second_code": "Psi4 1.11 repeated ωB97M-V's single points for 56 small molecules drawn at random, from its own first guess and with no search for the electronic state. Of 99 adiabatic ionisation energies and affinities, 88 agree within 0.02 eV (about 0.2% of an ionisation energy, or 1% of an affinity), and 9 differ by over 0.1 eV. In 8 of those Psi4's total energies are the higher, as they would be if it stopped in a higher state. The median difference is 0.3 meV. ", "doubts": ["Some of these results are doubtful; see the notes after them."], "ionisation": {"vertical_ionisation_energy": {"eV": {"ωB97M-V": 9.6, "PBE0-D3(BJ)": 9.24, "r²SCAN-D4": 9.04, "B2GP-PLYP-D3(BJ)": 9.48}, "agreement": "They agree on its sign, and span 0.56 eV (6% of ωB97M-V's).", "of_which_eV": {"spin–orbit": -0.04}}, "adiabatic_ionisation_energy": {"eV": {"ωB97M-V": 9.23, "PBE0-D3(BJ)": 9.02, "r²SCAN-D4": 8.88, "B2GP-PLYP-D3(BJ)": 9.17}, "agreement": "They agree on its sign, and span 0.35 eV (4% of ωB97M-V's).", "of_which_eV": {"zero-point": -0.05, "spin–orbit": -0.01}}, "the_ion's_relaxation_from_the_neutral's_structure_in_ωB97M-V_eV": -0.35, "the_orbital_that_is_emptied_in_ωB97M-V": {"percent_on": {"C 2p": 55, "Br 4p": 39}, "rms_radius_Å": 2.5, "without_that_electron_it_is_a": "doublet"}}, "attachment": {"vertical_electron_affinity": {"eV": {"ωB97M-V": 0.96, "PBE0-D3(BJ)": 0.9, "r²SCAN-D4": 0.83, "B2GP-PLYP-D3(BJ)": 0.76}, "agreement": "They agree on its sign, and span 0.20 eV (21% of ωB97M-V's).", "of_which_eV": {"spin–orbit": 0.0}}, "adiabatic_electron_affinity": {"eV": {"ωB97M-V": 1.44, "PBE0-D3(BJ)": 1.35, "r²SCAN-D4": 1.32, "B2GP-PLYP-D3(BJ)": 1.22}, "agreement": "They agree on its sign, and span 0.22 eV (15% of ωB97M-V's).", "of_which_eV": {"zero-point": 0.05, "spin–orbit": 0.0}}, "anion's_vertical_detachment_energy": {"eV": {"ωB97M-V": 1.71, "PBE0-D3(BJ)": 1.62, "r²SCAN-D4": 1.54, "B2GP-PLYP-D3(BJ)": 1.49}, "agreement": "They agree on its sign, and span 0.22 eV (13% of ωB97M-V's).", "of_which_eV": {"spin–orbit": -0.01}}, "the_ion's_relaxation_from_the_neutral's_structure_in_ωB97M-V_eV": -0.43, "the_extra_electron's_orbital_in_the_relaxed_anion_in_ωB97M-V": {"percent_on": {"Zr 4d": 63, "Br 4p": 16, "C 2p": 13, "beyond the free atoms' filled and partly filled shells": 8}, "rms_radius_Å": 1.9, "without_that_electron_it_is_a": "singlet"}}, "breaking": {"a_threshold_is": "The least energy that an electron has to bring, for two parts at rest in their lowest forms. An ion can appear later than that, since no barrier or rate of breaking is calculated, and attachment happens only at the molecule's resonances, which aren't calculated either. A negative threshold means that the step gives out energy. To break a bond into neutrals or an ion pair, an electron usually has to excite the molecule first, which can take several eV more than the energy given. Only the breaks that are listed were calculated, and another, such as one within a ligand or the loss of H2 or HX, may need less.", "breaks": [{"parts": [{"species": "ZrBr3", "name": "zirconium tribromide", "spins": {"ZrBr3": "doublet", "ZrBr3⁺": "singlet", "ZrBr3⁻": "triplet"}, "in_ωB97M-V_eV": {"adiabatic ionisation energy": 7.75, "adiabatic electron affinity": 1.55}}, {"species": "Cp", "name": "cyclopentadienyl radical", "spins": {"Cp": "doublet", "Cp⁺": "triplet", "Cp⁻": "singlet"}, "in_ωB97M-V_eV": {"adiabatic ionisation energy": 8.32, "adiabatic electron affinity": 1.78}}], "thresholds": [{"bond dissociation energy at 0 K": "ZrCpBr3 → ZrBr3 + Cp", "eV": {"ωB97M-V": 4.25, "PBE0-D3(BJ)": 4.21, "r²SCAN-D4": 4.05, "B2GP-PLYP-D3(BJ)": 4.49}, "agreement": "They agree on its sign, and span 0.44 eV (10% of ωB97M-V's).", "of_which_eV": {"zero-point": -0.2, "spin–orbit": 0.0}}, {"dissociative ionisation": "e⁻ + ZrCpBr3 → ZrBr3⁺ + Cp + 2 e⁻", "eV": {"ωB97M-V": 12.0, "PBE0-D3(BJ)": 11.83, "r²SCAN-D4": 11.64, "B2GP-PLYP-D3(BJ)": 12.08}, "agreement": "They agree on its sign, and span 0.44 eV (4% of ωB97M-V's).", "of_which_eV": {"zero-point": -0.19, "spin–orbit": -0.01}, "dissociation_energy_of_ZrCpBr3⁺_into_these_in_ωB97M-V_eV": 2.77}, {"dissociative ionisation": "e⁻ + ZrCpBr3 → ZrBr3 + Cp⁺ + 2 e⁻", "eV": {"ωB97M-V": 12.57, "PBE0-D3(BJ)": 12.46, "r²SCAN-D4": 12.25, "B2GP-PLYP-D3(BJ)": 12.68}, "agreement": "They agree on its sign, and span 0.43 eV (3% of ωB97M-V's).", "of_which_eV": {"zero-point": -0.12, "spin–orbit": 0.0}, "dissociation_energy_of_ZrCpBr3⁺_into_these_in_ωB97M-V_eV": 3.34}, {"dissociative attachment": "e⁻ + ZrCpBr3 → ZrBr3⁻ + Cp", "eV": {"ωB97M-V": 2.7, "PBE0-D3(BJ)": 2.69, "r²SCAN-D4": 2.57, "B2GP-PLYP-D3(BJ)": 3.08}, "agreement": "They agree on its sign, and span 0.51 eV (19% of ωB97M-V's).", "of_which_eV": {"zero-point": -0.22, "spin–orbit": 0.0}, "dissociation_energy_of_ZrCpBr3⁻_into_these_in_ωB97M-V_eV": 4.14}, {"dissociative attachment": "e⁻ + ZrCpBr3 → ZrBr3 + Cp⁻", "eV": {"ωB97M-V": 2.47, "PBE0-D3(BJ)": 2.48, "r²SCAN-D4": 2.36, "B2GP-PLYP-D3(BJ)": 2.66}, "agreement": "They agree on its sign, and span 0.30 eV (12% of ωB97M-V's).", "of_which_eV": {"zero-point": -0.2, "spin–orbit": 0.0}, "dissociation_energy_of_ZrCpBr3⁻_into_these_in_ωB97M-V_eV": 3.91}, {"ion pair": "e⁻ + ZrCpBr3 → ZrBr3⁺ + Cp⁻ + e⁻", "eV": {"ωB97M-V": 10.22, "PBE0-D3(BJ)": 10.1, "r²SCAN-D4": 9.95, "B2GP-PLYP-D3(BJ)": 10.25}, "agreement": "They agree on its sign, and span 0.30 eV (3% of ωB97M-V's).", "of_which_eV": {"zero-point": -0.19, "spin–orbit": -0.01}}]}, {"parts": [{"species": "ZrCpBr2", "name": "dibromo(cyclopentadienyl)zirconium", "spins": {"ZrCpBr2": "doublet", "ZrCpBr2⁺": "singlet", "ZrCpBr2⁻": "triplet"}, "in_ωB97M-V_eV": {"adiabatic ionisation energy": 6.89, "adiabatic electron affinity": 1.12}}, {"species": "Br", "name": "bromine atom", "spins": {"Br": "doublet", "Br⁺": "triplet", "Br⁻": "singlet"}, "in_ωB97M-V_eV": {"adiabatic ionisation energy": 11.71, "adiabatic electron affinity": 3.23}}], "thresholds": [{"bond dissociation energy at 0 K": "ZrCpBr3 → ZrCpBr2 + Br", "eV": {"ωB97M-V": 3.92, "PBE0-D3(BJ)": 4.02, "r²SCAN-D4": 4.08, "B2GP-PLYP-D3(BJ)": 4.18}, "agreement": "They agree on its sign, and span 0.26 eV (7% of ωB97M-V's).", "of_which_eV": {"zero-point": -0.05, "spin–orbit": -0.15}}, {"dissociative ionisation": "e⁻ + ZrCpBr3 → ZrCpBr2⁺ + Br + 2 e⁻", "eV": {"ωB97M-V": 10.81, "PBE0-D3(BJ)": 10.84, "r²SCAN-D4": 10.92, "B2GP-PLYP-D3(BJ)": 10.96}, "agreement": "They agree on its sign, and span 0.15 eV (1% of ωB97M-V's).", "of_which_eV": {"zero-point": -0.03, "spin–orbit": -0.15}, "dissociation_energy_of_ZrCpBr3⁺_into_these_in_ωB97M-V_eV": 1.58}, {"dissociative ionisation": "e⁻ + ZrCpBr3 → ZrCpBr2 + Br⁺ + 2 e⁻", "eV": {"ωB97M-V": 15.63, "PBE0-D3(BJ)": 15.77, "r²SCAN-D4": 15.89, "B2GP-PLYP-D3(BJ)": 15.85}, "agreement": "They agree on its sign, and span 0.26 eV (2% of ωB97M-V's).", "of_which_eV": {"zero-point": -0.05, "spin–orbit": -0.2}, "dissociation_energy_of_ZrCpBr3⁺_into_these_in_ωB97M-V_eV": 6.39}, {"dissociative attachment": "e⁻ + ZrCpBr3 → ZrCpBr2⁻ + Br", "eV": {"ωB97M-V": 2.8, "PBE0-D3(BJ)": 2.88, "r²SCAN-D4": 2.93, "B2GP-PLYP-D3(BJ)": 3.16}, "agreement": "They agree on its sign, and span 0.36 eV (13% of ωB97M-V's).", "of_which_eV": {"zero-point": -0.1, "spin–orbit": -0.15}, "dissociation_energy_of_ZrCpBr3⁻_into_these_in_ωB97M-V_eV": 4.24}, {"dissociative attachment": "e⁻ + ZrCpBr3 → ZrCpBr2 + Br⁻", "eV": {"ωB97M-V": 0.69, "PBE0-D3(BJ)": 0.76, "r²SCAN-D4": 0.75, "B2GP-PLYP-D3(BJ)": 0.94}, "agreement": "They agree on its sign, and span 0.25 eV (36% of ωB97M-V's).", "of_which_eV": {"zero-point": -0.05, "spin–orbit": 0.01}, "dissociation_energy_of_ZrCpBr3⁻_into_these_in_ωB97M-V_eV": 2.13}, {"ion pair": "e⁻ + ZrCpBr3 → ZrCpBr2⁺ + Br⁻ + e⁻", "eV": {"ωB97M-V": 7.58, "PBE0-D3(BJ)": 7.58, "r²SCAN-D4": 7.59, "B2GP-PLYP-D3(BJ)": 7.73}, "agreement": "They agree on its sign, and span 0.15 eV (2% of ωB97M-V's).", "of_which_eV": {"zero-point": -0.03, "spin–orbit": 0.0}}]}], "notes": ["In ωB97M-V the lowest dissociative ionisation here is e⁻ + ZrCpBr3 → ZrCpBr2⁺ + Br + 2 e⁻, at 10.81 eV. It's the lowest in the other methods too.", "In ωB97M-V the lowest dissociative attachment here is e⁻ + ZrCpBr3 → ZrCpBr2 + Br⁻, at 0.69 eV. It's the lowest in the other methods too."]}, "structures": [{"species": "ZrCpBr3", "spin": "singlet", "in_ωB97X-D3(BJ)": {"parts": [{"part": "Zr", "count": 1, "Hirshfeld_charge_e": 0.46}, {"part": "Cp", "count": 1, "distances_Å": {"Zr–C": [2.466, 2.469, 2.474, 2.476, 2.478]}, "Hirshfeld_charge_e": 0.1}, {"part": "Br", "count": 3, "distances_Å": {"Zr–Br": 2.493}, "Hirshfeld_charge_e": -0.18}], "angles_degrees": {"Br–Zr–Br": [105, 106], "Br–Zr–Cp": [113, 114]}, "zero_point_energy_eV": 2.406, "atoms_Å": "Zr 0.000 0.000 0.000; C 1.047 -2.240 0.095; C 1.077 -1.725 1.413; C -0.264 -1.594 1.863; C -1.121 -2.049 0.829; C -0.313 -2.434 -0.270; H 1.911 -2.425 -0.543; H 1.968 -1.443 1.972; H -0.578 -1.194 2.828; H -2.209 -2.064 0.860; H -0.669 -2.793 -1.235; Br 0.927 0.171 -2.308; Br -2.313 0.922 -0.135; Br 1.278 1.641 1.373"}}, {"species": "ZrCpBr3⁺", "spin": "doublet", "⟨S²⟩_in_ωB97M-V": 0.76, "starts_relaxed": {"by the learned potential": 24, "by DFT": 3}, "in_ωB97X-D3(BJ)": {"parts": [{"part": "Zr", "count": 1, "Hirshfeld_charge_e": 0.5, "Hirshfeld_spin": 0.03}, {"part": "Cp", "count": 1, "distances_Å": {"Zr–C": [2.543, 2.545, 2.555, 2.557, 2.605]}, "Hirshfeld_charge_e": 0.6, "Hirshfeld_spin": 0.69}, {"part": "Br", "count": 2, "distances_Å": {"Zr–Br": 2.437}, "Hirshfeld_charge_e": -0.06, "Hirshfeld_spin": 0.02}, {"part": "Br", "count": 1, "distances_Å": {"Zr–Br": 2.463}, "Hirshfeld_charge_e": 0.03, "Hirshfeld_spin": 0.25}], "angles_degrees": {"Br–Zr–Br": [108, 111], "Br–Zr–Cp": [99, 114]}, "zero_point_energy_eV": 2.358, "atoms_Å": "Zr 0.000 0.000 0.000; C 0.883 -2.384 0.112; C 0.953 -1.839 1.475; C -0.344 -1.637 1.931; C -1.244 -2.104 0.902; C -0.455 -2.504 -0.240; H 1.743 -2.654 -0.503; H 1.873 -1.644 2.030; H -0.640 -1.248 2.906; H -2.320 -2.246 1.014; H -0.850 -2.880 -1.185; Br 0.986 0.155 -2.223; Br -2.419 0.450 -0.087; Br 1.122 1.617 1.436"}}, {"species": "ZrCpBr3⁻", "spin": "doublet", "⟨S²⟩_in_ωB97M-V": 0.75, "starts_relaxed": {"by the learned potential": 24, "by DFT": 2}, "in_ωB97X-D3(BJ)": {"parts": [{"part": "Zr", "count": 1, "Hirshfeld_charge_e": 0.32, "Hirshfeld_spin": 0.66}, {"part": "Cp", "count": 1, "distances_Å": {"Zr–C": [2.379, 2.421, 2.435, 2.528, 2.536]}, "Hirshfeld_charge_e": -0.27, "Hirshfeld_spin": 0.18}, {"part": "Br", "count": 2, "distances_Å": {"Zr–Br": 2.62}, "Hirshfeld_charge_e": -0.36, "Hirshfeld_spin": 0.06}, {"part": "Br", "count": 1, "distances_Å": {"Zr–Br": 2.594}, "Hirshfeld_charge_e": -0.33, "Hirshfeld_spin": 0.03}], "angles_degrees": {"Br–Zr–Br": [98, 104], "Br–Zr–Cp": [111, 112, 125]}, "zero_point_energy_eV": 2.351, "atoms_Å": "Zr 0.000 0.000 0.000; C -0.748 -1.499 -1.690; C -0.743 -2.268 -0.485; C 0.613 -2.459 -0.094; C 1.441 -1.806 -1.025; C 0.612 -1.197 -2.013; H -1.629 -1.191 -2.254; H -1.617 -2.639 0.050; H 0.945 -2.953 0.818; H 2.524 -1.705 -0.957; H 0.961 -0.602 -2.857; Br -0.020 -0.407 2.589; Br -1.941 1.678 -0.375; Br 2.162 1.471 -0.126"}}], "notes_on_the_results": {"doubts": ["The singlet of ZrBr3⁻ lies too close to its triplet to be sure of its spin.", "The singlet of ZrCpBr2⁻ lies too close to its triplet to be sure of its spin."]}, "run_times": ["ωB97X-D3(BJ) relaxations of a neutral species, with its vibrations, and its single points in four functionals and with spin–orbit coupling, and its ions at that structure, its Hartree–Fock orbitals and its dipole in small fields, in PySCF (14 atoms): 2,410 s on 16 vCPUs (AMD EPYC).", "search over the ions' shapes, conformers and spins, with the learned potential OrbMol-v2, 4 runs (4 to 14 atoms): 16 to 87 s each on 4 vCPUs (AMD EPYC).", "ωB97X-D3(BJ) relaxations of a cation, with its vibrations, and its single points in four functionals and with spin–orbit coupling, in PySCF (14 atoms): 2,132 s on 16 vCPUs (AMD EPYC).", "ωB97X-D3(BJ) relaxations of an anion, with its vibrations, and its single points in four functionals and with spin–orbit coupling, in PySCF (14 atoms): 2,177 s on 16 vCPUs (AMD EPYC).", "ωB97X-D3(BJ) relaxations of a neutral species, with its vibrations, and its single points in four functionals and with spin–orbit coupling, and its ions at that structure, its Hartree–Fock orbitals and its dipole in small fields, in PySCF, 2 runs (4 to 13 atoms): 892 to 1,759 s each on 8 vCPUs (AMD EPYC).", "ωB97X-D3(BJ) relaxations of a cation, with its vibrations, and its single points in four functionals and with spin–orbit coupling, in PySCF, 2 runs (4 to 13 atoms): 656 to 1,292 s each on 8 vCPUs (AMD EPYC).", "ωB97X-D3(BJ) relaxations of an anion, with its vibrations, and its single points in four functionals and with spin–orbit coupling, in PySCF, 2 runs (4 to 13 atoms): 1,497 to 2,345 s each on 8 vCPUs (AMD EPYC, Intel Xeon).", "ωB97X-D3(BJ) relaxations of a neutral species, with its vibrations, and its single points in four functionals and with spin–orbit coupling, and its ions at that structure, its Hartree–Fock orbitals and its dipole in small fields, in PySCF, 2 runs (1 to 10 atoms): 18 to 519 s each on 4 vCPUs (AMD EPYC).", "ωB97X-D3(BJ) relaxations of a cation, with its vibrations, and its single points in four functionals and with spin–orbit coupling, in PySCF, 2 runs (1 to 10 atoms): 17 to 537 s each on 4 vCPUs (AMD EPYC).", "ωB97X-D3(BJ) relaxations of an anion, with its vibrations, and its single points in four functionals and with spin–orbit coupling, in PySCF, 2 runs (1 to 10 atoms): 22 to 441 s each on 4 vCPUs (AMD EPYC)."]}